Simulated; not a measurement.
{"formula": "Ba3Zr2O7", "space_group": "I4/mmm", "property": "band gap", "method": {"name": "HSE06, without phonons or spin–orbit coupling, but for the values that name the coupling", "program": "dft"}, "notes": ["Coordinates of k are in the reciprocal axes of the conventional cell."], "values": {"band_gap_eV": 4.69, "gap_type": "indirect", "valence_top_at": "zone-boundary point k = (0.5, 0.5, 0)", "conduction_bottom_at": "Γ", "least_direct_gap_eV": 4.85, "least_direct_gap_at": "Γ", "band_gap_with_spin_orbit_eV": 4.69}, "structure": {"cell": {"a": 4.203, "c": 21.854}, "sites": [["Ba", "2a", 0, 0, 0], ["Ba", "4e", 0, 0, 0.186], ["Zr", "4e", 0, 0, 0.4027], ["O", "2b", 0, 0, 0.5], ["O", "4e", 0, 0, 0.307], ["O", "8g", 0, 0.5, 0.0962]], "relaxed_in": "r²SCAN", "starting_structure": "a calculated one from the Materials Project"}, "ground_state": {"method": "r²SCAN", "program": "dft", "energy_above_hull_meV_per_atom": 0, "band_gap_eV": 3.72, "magnetic_order": "none"}, "notes_on_the_results": {"notes": ["Spin–orbit coupling doesn't change the gap in r²SCAN on this structure, and so is taken not to change HSE06's."], "on_the_method": {"known_error": "In our tests on crystals other than halides to which it gave 4 to 6 eV, HSE06 missed 14 measured band gaps by 0.4 eV on average, nearly always too narrow, and 28 edges of absorption by as much, either way."}}, "run_times": {"this_property": ["HSE06 single point with band energies (12 atoms, 25 k-points, bands at 5 k-points): 26 s on 16 vCPUs (AMD EPYC).", "r²SCAN+SOC single point with band energies (12 atoms, 64 k-points, with a search for the band edges): 94 s on 16 vCPUs (AMD EPYC).", "Together these used 32 vCPU-minutes.", "Of these, the runs added for a study of the band edges with spin–orbit coupling used 25 vCPU-minutes."]}}